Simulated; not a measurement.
{"formula": "Ca4NiCu3", "space_group": "Pmm2", "property": "relaxed structure and formation energy", "method": {"name": "r²SCAN", "program": "dft", "known_error": "On alloys and other crystals with few anions or none in our tests, it missed measured formation enthalpies by 0.05 eV per atom and volumes by 1.5% on average. Its competing phases and elements may have used any of our builds. Put on one zero, their energies agreed within 0.13 meV per atom in nine of ten, but about one magnetic run in fifty ended in another state."}, "notes": ["A learned potential took the relaxation's first steps, and DFT finished it. No distortion of lower symmetry was looked for, except any that an order of spins or orbitals brings, so the crystal may be unstable against one.", "The hull is built from a list of measured and predicted phases of these elements, in the same method. Most of those were relaxed by a learned potential and then loosely by DFT, which in a few left the potential's cell as it was.", "In our tests the cohesive energies of 22 transition metals missed by 0.4 eV per atom on average, and a compound carries its elements' errors in proportion.", "The states at the Fermi level are averaged over about 0.1 eV.", "A label such as Ca1 counts that element's sites, in the structure's order.", "The formation energy is relative to fcc Ca, ferromagnetic fcc Ni and fcc Cu.", "Our list of phases has no other structure of this formula, so none was compared."], "values": {"formation_energy_eV_per_atom": -0.094, "energy_above_hull_meV_per_atom": 15, "cohesive_energy_eV_per_atom": 3.18, "band_gap_eV": 0.0, "states_at_fermi_level_per_eV_per_atom": 0.42, "unenhanced_sommerfeld_coefficient_mJ_per_K2_per_mol_of_atoms": 1.0, "density_g_per_cm3": 3.69, "volume_Å3_per_atom": 23.04, "magnetic_order": "none", "dimensions_of_bonding": 3, "is_polar": true, "nearest_neighbours_Å": {"Ni–Cu": 2.39, "Cu–Cu": 2.42, "Ca–Ni": 2.9, "Ca–Cu": 2.93}, "neighbours": {"Ca1": "6 Cu (2 at 3.02 and 4 at 3.10 Å), 1 Ni at 3.15 Å and 6 Ca (4 at 3.70 and 2 at 3.75 Å)", "Ca2": "7 Cu (2 at 2.99, 4 at 3.08 and 1 at 3.21 Å) and 6 Ca (2 at 3.75 and 4 at 3.77 Å)", "Ca3": "2 Ni at 2.90 Å, 5 Cu (4 at 3.06 and 1 at 3.28 Å) and 6 Ca (2 at 3.59 and 4 at 3.77 Å)", "Ca4": "3 Cu (2 at 2.93 and 1 at 3.22 Å), 4 Ni at 3.08 Å and 6 Ca (2 at 3.59 and 4 at 3.70 Å)", "Ni": "2 Cu at 2.39 Å (121° apart) and 7 Ca (2 at 2.90, 4 at 3.08 and 1 at 3.15 Å)", "Cu1": "2 Ni at 2.39 Å (121° apart) and 7 Ca (2 at 2.93, 4 at 3.06 and 1 at 3.21 Å)", "Cu2 and Cu3": "2 Cu at 2.42 Å (119° apart) and 7 Ca at 2.99 to 3.28 Å"}, "lowest_mixture_of_other_formulas": [{"formula": "CaCu", "space_group": "P2_1/m", "share_of_atoms": 0.75, "formation_energy_eV_per_atom": -0.108, "structure_is_from": "the Materials Project"}, {"formula": "CaNi", "space_group": "R-3m", "share_of_atoms": 0.25, "formation_energy_eV_per_atom": -0.114, "structure_is_from": "Alexandria"}], "energy_above_that_mixture_meV_per_atom": 15}, "structure": {"cell": {"a": 4.151, "b": 4.169, "c": 10.654}, "sites": [["Ca", "1a", 0, 0, 0], ["Ca", "1b", 0, 0.5, 0.293], ["Ca", "1c", 0.5, 0, 0.5142], ["Ca", "1d", 0.5, 0.5, 0.7888], ["Ni", "1a", 0, 0, 0.7039], ["Cu", "1b", 0, 0.5, 0.5941], ["Cu", "1c", 0.5, 0, 0.2061], ["Cu", "1d", 0.5, 0.5, 0.091]], "relaxed_in": "r²SCAN", "before_relaxation": {"source": "a calculated one from the Alexandria database", "space_group": "Pmm2", "cell": {"a": 4.153, "b": 4.213, "c": 10.686}, "sites": [["Ca", "1a", 0, 0, 0], ["Ca", "1b", 0, 0.5, 0.2934], ["Ca", "1c", 0.5, 0, 0.5148], ["Ca", "1d", 0.5, 0.5, 0.789], ["Ni", "1a", 0, 0, 0.7081], ["Cu", "1b", 0, 0.5, 0.5915], ["Cu", "1c", 0.5, 0, 0.2092], ["Cu", "1d", 0.5, 0.5, 0.0886]]}}, "notes_on_the_results": {"notes": ["The relaxed crystal is itself among the listed phases, one from Alexandria.", "No lower state came from starting with parallel or opposed spins."]}, "run_times": {"relaxation_and_ground_state": ["The learned potential PET-OMat, first guess at the structure, which DFT may not use (8 atoms): 10 s on 4 vCPUs (AMD EPYC).", "r²SCAN single point, 8 runs (8 atoms): from 19 s (196 k-points, light settings) to 45 s (486 k-points) on 4 vCPUs (Intel Xeon), summing to 4.2 min.", "r²SCAN single point, 5 runs (16 atoms, spin-polarised, light settings): from 20 s (100 k-points) to 63 s (108 k-points) on 16 vCPUs (Intel Xeon), summing to 3.1 min.", "r²SCAN relaxation (8 atoms, 200 k-points, 5 steps): 22 s on 16 vCPUs (Intel Xeon).", "r²SCAN single point with band energies (8 atoms, 240 k-points, bands at 240 k-points): 20 s on 16 vCPUs (Intel Xeon).", "Together these used 79 vCPU-minutes."]}}